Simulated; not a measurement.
{"formula": "YBe2B4O8(BO3)", "space_group": "Pna2_1", "property": "orbital make-up of the electronic states", "method": {"name": "r²SCAN, with Löwdin's projections of the states", "program": "our DFT code", "known_error": "In our tests on 61 crystals, our DFT code and VASP agreed within 0.05 eV on a centre and 1 point on a share nine times in ten, but another choice of orbitals often changes a share by 10 to 60% of itself, and typically moves a centre by 0.1 eV, or by 0.3 for an early metal's d and 0.7 for a metal's p."}, "notes": ["Our DFT code projects the states on free atoms' orbitals, made orthogonal by Löwdin's method, and our own script averages over energy, so counts and shares are approximate.", "A shell's centre is the mean energy of the middle 80% of its filled states, over all its element's atoms, and its marks are the means around their 10% and 90% points. Its count includes its share of the bonds, so a formally empty shell has one too.", "What a shell has below the lowest energy that is counted, as in the 2s bands of N, O and F, is left out, so its count can be short.", "Energies are from the valence-band top, and states are counted down to −12 eV. A shell may have gaps between its marks, so its centre is a mean and needn't be a level. Weight in a distant band can pull a mark far out, and the centre too.", "The shares of the highest filled and the lowest empty state are means over any states that are degenerate with them. Those within 0.3 eV can differ, since a flatter band nearby can outweigh that state.", "The rest of the states lies in shells that aren't named, such as most elements' outer s, or in no orbital, as between the atoms. At the lowest empty state it is so large that the named shells are a poor description. Most metals' empty p shells aren't projected on, so their neighbours' counts and shares take in part of that weight.", "The d shell of Y is wide enough to take in part of the neighbours' states, so its weight in the filled states can be too high.", "The remaining notes are on the crystal's structure and ground state.", "The gap in r²SCAN is typically 20 to 30% too narrow, by our tests."], "values": {"filled_shells": {"Y 4d": {"electrons_per_atom": 1.0, "centre_eV": -2.89, "lower_mark_eV": -5.9, "upper_mark_eV": -1.0}, "B 2p": {"electrons_per_atom": 1.1, "centre_eV": -4.84, "lower_mark_eV": -7.3, "upper_mark_eV": -2.2}, "O 2p": {"electrons_per_atom": 4.9, "centre_eV": -2.99, "lower_mark_eV": -6.8, "upper_mark_eV": -0.6}}, "shares_within_0.3_eV_of_the_valence_band_top_percent": {"O 2p": 97, "B 2p": 1, "the rest": 2}, "shares_within_0.3_eV_of_the_conduction_band_bottom_percent": {"Y 4d": 69, "B 2p": 7, "O 2p": 4, "the rest": 20}, "shares_of_the_highest_filled_state_percent": {"O 2p": 98, "the rest": 1}, "shares_of_the_lowest_empty_state_percent": {"Y 4d": 45, "B 2p": 3, "O 2p": 3, "the rest": 49}}, "structure": {"cell": {"a": 25.601, "b": 4.331, "c": 6.664}, "sites": [["Y", "4a", 0.0805, 0.1363, -0.0005], ["Be", "4a", 0.2067, 0.3364, 0.1381], ["Be", "4a", 0.2092, 0.8339, 0.9144], ["B", "4a", 0.002, 0.4634, 0.4078], ["B", "4a", 0.0566, 0.9754, 0.4282], ["B", "4a", 0.1292, 0.8552, 0.658], ["B", "4a", 0.1303, 0.6268, 0.3273], ["B", "4a", 0.2483, 0.8219, 0.2789], ["O", "4a", 0.0094, 0.78, 0.4399], ["O", "4a", 0.0429, 0.2785, 0.3472], ["O", "4a", 0.0474, 0.6296, 0.9399], ["O", "4a", 0.0827, 0.0083, 0.6217], ["O", "4a", 0.0924, 0.8441, 0.2797], ["O", "4a", 0.146, 0.4211, 0.1882], ["O", "4a", 0.1502, 0.6493, 0.5213], ["O", "4a", 0.1504, 0.9158, 0.8399], ["O", "4a", 0.2166, 0.9711, 0.1437], ["O", "4a", 0.2204, 0.4721, 0.9125], ["O", "4a", 0.248, 0.5069, 0.28]], "relaxed_in": "r²SCAN", "starting_structure": "a measured one from the Crystallography Open Database"}, "ground_state": {"method": "r²SCAN", "program": "our DFT code", "energy_above_hull_meV_per_atom": 0, "magnetic_order": "none"}, "run_times": {"this_property": ["Our DFT code, r²SCAN single point with density of states (76 atoms, 72 k-points, 351-point k-mesh for the density of states): 5.0 min on 16 vCPUs (AMD EPYC)."]}}